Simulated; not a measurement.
{"formula": "Ba8As5Br", "space_group": "I-4", "property": "Bader charges", "method": {"name": "r²SCAN+rVV10, with Bader's analysis of the density", "program": "our DFT code", "known_error": "In our tests on over 100 crystals, our DFT code's and VASP's mean charges of an element differed by 0.01 e in the median, and by about 0.3 e at most, in perchlorates, where our DFT code's match a calculation with all the electrons."}, "notes": ["A Bader charge is not an oxidation state: in a salt it's usually smaller, and in an alloy it also counts how the atoms share the space.", "Our own script averages the atoms' charges, and gives any maximum of the density on a bond between two like atoms of a non-metal or metalloid to those atoms.", "The remaining notes are on the crystal's structure and ground state.", "The gap in r²SCAN+rVV10 is typically 20 to 30% too narrow, by our tests."], "structure": {"cell": {"a": 9.96, "c": 9.918}, "sites": [["Ba", "8g", 0.0679, 0.3122, 0.9346], ["Ba", "8g", 0.0768, 0.1695, 0.3076], ["As", "2a", 0, 0, 0], ["As", "8g", 0.1305, 0.2461, 0.6229], ["Br", "2c", 0, 0.5, 0.25]], "relaxed_in": "r²SCAN+rVV10", "starting_structure": "a calculated one, made by putting other elements into a structure from the Materials Project or the Crystallography Open Database and relaxing it with the learned potential PET-OMat"}, "values": {"mean_charges_e": {"Ba": 1.27, "As": -1.86, "Br": -0.87}, "mean_basin_volumes_Å3": {"Ba": 29.3, "As": 43.7, "Br": 39.0}}, "ground_state": {"method": "r²SCAN+rVV10", "program": "our DFT code", "energy_above_hull_meV_per_atom": 0, "magnetic_order": "none"}, "run_times": {"this_property": ["Our DFT code, r²SCAN+rVV10 single point with Bader charges (14 atoms, 96 k-points): 16 s on 16 vCPUs (AMD EPYC)."]}}